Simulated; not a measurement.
{"formula": "Fe15Co", "space_group": "Pm-3m", "property": "relaxed structure and formation energy", "method": {"name": "r²SCAN", "program": "dft", "known_error": "On magnetic metals in our tests, it missed measured formation enthalpies by 0.08 eV per atom and volumes by 2% on average. Its competing phases and elements may have used one too. Put on one zero, their energies agreed within 0.13 meV per atom in nine of ten, but about one magnetic run in fifty ended in another state."}, "notes": ["A learned potential took the relaxation's first steps, and DFT finished it. No distortion of lower symmetry was looked for, except any that an order of spins or orbitals brings, so the crystal may be unstable against one.", "The hull is built from a list of measured and predicted phases of these elements, in the same method. Most of those were relaxed by a learned potential and then loosely by DFT, which in a few left the potential's cell as it was.", "In our tests the cohesive energies of 22 transition metals missed by 0.4 eV per atom on average, and a compound carries its elements' errors in proportion.", "The states at the Fermi level are averaged over about 0.1 eV.", "A label such as Fe1 counts that element's sites, in the structure's order.", "The formation energy is relative to ferromagnetic bcc Fe and ferromagnetic fcc Co (lower in r²SCAN than its usual form).", "Our list of phases has no other structure of this formula, so none was compared.", "The relaxed crystal is itself among the listed phases, one from the Materials Project.", "r²SCAN puts the magnetic metals Cr, Fe and Co too low in energy beside many of their compounds, so one that has been made can seem unstable, most of all where that element is among its competing phases. In our tests, the formation energies of CoSb, Co₂P, Zr₂Co, HfCo₂, FeGe, FeSi and Cr₃Si lay about 0.1 to 0.2 eV per atom above measured ones, but those of Pt's alloys with Cr or Fe (CrPt₃, FePt, FePt₃ and Fe₃Pt) lay about as far below.", "r²SCAN can give a metal moments that are too large, or that the real one lacks, and can choose the wrong order."], "structure": {"cell": {"a": 5.709}, "sites": [["Fe", "1a", 0, 0, 0], ["Fe", "3c", 0, 0.5, 0.5], ["Fe", "3d", 0.5, 0, 0], ["Fe", "8g", 0.252, 0.252, 0.252], ["Co", "1b", 0.5, 0.5, 0.5]], "relaxed_in": "r²SCAN", "before_relaxation": {"source": "a calculated one from the Materials Project", "space_group": "Pm-3m", "cell": {"a": 5.726}, "sites": [["Fe", "1a", 0, 0, 0], ["Fe", "3c", 0, 0.5, 0.5], ["Fe", "3d", 0.5, 0, 0], ["Fe", "8g", 0.2523, 0.2523, 0.2523], ["Co", "1b", 0.5, 0.5, 0.5]]}}, "values": {"formation_energy_eV_per_atom": -0.031, "energy_above_hull_meV_per_atom": 3, "cohesive_energy_eV_per_atom": 4.7, "band_gap_eV": 0.0, "states_at_fermi_level_per_eV_per_atom": 0.7, "unenhanced_sommerfeld_coefficient_mJ_per_K2_per_mol_of_atoms": 1.66, "density_g_per_cm3": 8.0, "volume_Å3_per_atom": 11.63, "magnetic_order": "ferromagnetic", "kind_of_order_is_decided_in_this_method": true, "net_moment_μB_per_formula_unit": 41.19, "dimensions_of_bonding": 3, "is_polar": false, "nearest_neighbours_Å": {"Fe–Co": 2.45, "Fe–Fe": 2.47}, "neighbours": {"Fe1": "14 Fe (8 at 2.49 and 6 at 2.85 Å)", "Fe2": "12 Fe (8 at 2.47 and 4 at 2.85 Å) and 2 Co at 2.85 Å", "Fe3": "14 Fe (8 at 2.48 and 6 at 2.85 Å)", "Fe4": "1 Co at 2.45 Å and 13 Fe (7 at 2.47 to 2.49 and 6 at 2.83 to 2.88 Å)", "Co": "14 Fe (8 at 2.45 and 6 at 2.85 Å)"}, "lowest_mixture_of_other_formulas": [{"formula": "Fe", "share_of_atoms": 0.688}, {"formula": "Fe4Co", "space_group": "I4/mmm", "share_of_atoms": 0.312, "formation_energy_eV_per_atom": -0.109, "structure_is_from": "Alexandria"}], "energy_above_that_mixture_meV_per_atom": 3}, "run_times": {"relaxation_and_ground_state": ["r²SCAN single point, 11 runs (16 atoms): from 9 s (54 k-points, spin-polarised) to 1.9 min (256 k-points, spin-polarised, light settings) on 4 vCPUs, summing to 5.8 min.", "r²SCAN single point, 3 runs (spin-polarised): from 12 s (16 atoms, 1,372 k-points) to 3.9 min (32 atoms, 480 k-points) on 16 vCPUs, summing to 4.5 min.", "r²SCAN relaxation (16 atoms, 256 k-points, spin-polarised, 5 steps): 24 s on 4 vCPUs (AMD EPYC 9R45).", "r²SCAN relaxation (32 atoms, 175 k-points, spin-polarised, 7 steps): 2.8 min on 16 vCPUs (AMD EPYC).", "r²SCAN single point, with its SCF unconverged, 4 runs (16 atoms, 256 k-points, spin-polarised, light settings): 2.7 to 9.2 min each on 4 vCPUs, summing to 20 min.", "r²SCAN single point, 2 runs (16 atoms, 256 k-points, spin-polarised, light settings): 15 to 26 s each on one H100 GPU.", "r²SCAN single point, 2 runs (16 atoms, 256 k-points, spin-polarised, light settings): 70 s to 2.1 min each on 4 vCPUs (Intel Xeon).", "r²SCAN single point, 4 runs (16 atoms, 256 k-points, spin-polarised, light settings): 69 s to 3.6 min each on 16 vCPUs, summing to 8.6 min.", "r²SCAN single point with band energies (16 atoms, 1,372 k-points, bands at 55 k-points, spin-polarised): 29 s on 16 vCPUs (Intel Xeon).", "Together these used 6.3 vCPU-hours and 41 s of an H100."]}}